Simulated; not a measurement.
{"formula": "CuAuS", "space_group": "Cmcm", "property": "band gap under pressure", "method": {"name": "r²SCAN, from cells of slightly less and more volume with the shape and atoms relaxed, at 0 K", "program": "dft", "known_error": "In our tests of r²SCAN on nine mostly stiff crystals without moments, the gap's dE/d ln V was on average 1.0 eV from the measured one and its dE/dP 7 meV per GPa, though a soft crystal's error per GPa can be many times that."}, "notes": ["The slopes leave out spin–orbit coupling, which can change them.", "The remaining notes are on the crystal's structure and ground state.", "r²SCAN puts Cu's and Ag's filled d levels too high, so such a compound's gap is typically 0.6 to 1.1 eV too narrow, and can close."], "caution": "Some of these results are doubtful; see the notes after them.", "structure": {"cell": {"a": 4.121, "b": 8.576, "c": 6.991}, "sites": [["Cu", "4c", 0, 0.2377, 0.25], ["Au", "4a", 0, 0, 0], ["S", "4c", 0, 0.8218, 0.25]], "relaxed_in": "r²SCAN", "starting_structure": "a calculated one from the Alexandria database"}, "values": {"gap_slope_with_pressure_meV_per_GPa": -5.4, "gap_slope_with_log_volume_eV": 0.37, "least_direct_gap_slope_with_log_volume_eV": 0.12, "hydrostatic_bulk_modulus_GPa": 67.5}, "ground_state": {"method": "r²SCAN", "program": "dft", "energy_above_hull_meV_per_atom": 40, "band_gap_eV": 0.89, "band_gap_with_spin_orbit_eV": 0.85, "magnetic_order": "none"}, "notes_on_the_results": {"notes": ["With 2% less and more volume (steps of 0.02 in ln V), and the shape and atoms relaxed, the pressure changes by +1.42 and −1.28 GPa, which is a bulk modulus of 67.5 GPa. Each 1% of volume changes a by 0.26%, b by 0.15% and c by 0.60%.", "The r²SCAN gap changes by −5 meV when squeezed and by +10 meV when stretched, so dE/d ln V is 0.37 eV and dE/dP is −5.4 meV per GPa. The two sides differ, so that slope is rough.", "The least direct gap changes by 0 meV when squeezed and by +5 meV when stretched, so its dE/d ln V is 0.12 eV and its dE/dP is −1.8 meV per GPa. The two sides differ, so that slope is rough.", "A slope of under 1 eV in the volume is within the method's error, so even its sign is unsure."]}, "run_times": {"this_property": ["r²SCAN relaxation in a fixed cell, 6 runs (6 atoms, 400 k-points): from 7 s (2 steps) to 16 s (4 steps) on 16 vCPUs (AMD EPYC), summing to 59 s.", "r²SCAN single point with band energies, 3 runs (6 atoms, bands at 61 k-points): from 9 s (240 k-points) to 11 s (192 k-points) on 4 vCPUs (AMD EPYC), summing to 30 s.", "Together these used 18 vCPU-minutes."]}}